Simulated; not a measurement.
{"material": "amorphous SiO₂/largely crystalline HfO₂ with an oxide layer of 50% Ca and 50% Y", "family": "dipole layers between amorphous silica and largely crystalline hafnia", "design": {"dopant": "Ca", "codopant": "Y", "share": 50}, "added_cations_1e14_per_cm2": {"Ca": 3.63, "Y": 3.63}, "method": "Learned potentials made this structure. NEP89 quenched the two films, and PET-MAD relaxed them, and then, with every mass set to 25 u, melted the middle of the stack at 5000 K, held it at 3200 K for 4.5 ps, cooled it to 1400 K in 9 ps and then to 100 K, and relaxed it. r²SCAN at 500 eV (PAW, Γ point, dipole correction) then relaxed it for up to 12 steps, towards 0.12 eV/Å. Atoms tagged 0 stayed where the potentials put them, and those tagged 2 moved as one body. The undoped stacks' and crystalline oxides' values were calculated beforehand in the DFT code, with the same PAW files. A threshold shift is the vacuum step of a blank, which is the same stack with a layer of HfO₂, less this stack's.", "check_against_measurements": "This method missed its check: for six elements, differences between mean shifts were 0.32 V off, where 0.25 was allowed and predicting no change gives 0.44. That supports a large change's direction, and not its size. The other quantities are unchecked. No measured shift was compared for Ca. Measured with Y alone, in other stacks: −0.14 V for 0.1 nm of its oxide, and −0.22 V for 0.7 nm (Zheng et al., IEEE Transactions on Electron Devices, 2022).", "limits": "There is no silicon channel, gate metal or fixed charge, and the layer was put at the interface by hand. The potentials have no explicit long-range electrostatics. PET-MAD's energies favour large dipoles more than r²SCAN's do, so it probably exaggerates differences between layers. The slab's free faces can set its gap. The melt's height is fixed by an assumed volume for each oxide, which the added thickness mostly repeats.", "note": "This is one small glass. Its step scatters from glass to glass by 0.6 to 1.2 V, depending on the layer, so only the mean of many is a prediction. A state's shares are as the DFT code divides it among the atoms, and another division would give other shares.", "zero_of_the_shifts": "The blank only adds HfO₂ to HfO₂, which should shift nothing, yet its vacuum step lies 0.26 ± 0.05 V from that of the stack with no layer, for an unknown cause. So the zero of these shifts is unsure by about that much, and those from the blank were mostly more negative than the measured ones.", "threshold_shift_of_all_cells_V": {"mean": -0.735, "standard_error": 0.08, "cells": 128, "mean_from_the_stack_with_no_layer": -0.47}, "r2SCAN": {"vacuum_step_hafnia_less_silica_eV": -1.496, "slab_gap_eV": 4.506, "highest_filled_state_shares": {"Si": 0.01, "O": 0.95, "Hf": 0.02, "Ca": 0.01, "Y": 0.02}, "lowest_empty_state_shares": {"Si": 0.0, "O": 0.4, "Hf": 0.59, "Ca": 0.0, "Y": 0.0}, "threshold_shift_V": -0.109, "largest_force_left_eV_per_angstrom": 0.061, "dopants": {"Ca": {"effective_coordination_number": 4.87, "oxygen_bond_angstrom": 2.322, "share_of_its_oxygens_on_Si": 0.68, "share_of_its_oxygens_on_Hf": 0.37}, "Y": {"effective_coordination_number": 5.14, "oxygen_bond_angstrom": 2.242, "share_of_its_oxygens_on_Si": 0.5, "share_of_its_oxygens_on_Hf": 0.55}}, "Si_O_Si_bridges": 41, "oxygens_on_one_Si": 14, "O_O_bonds": 0}, "structure_from_the_learned_potentials": {"cell_angstrom": [10.5, 10.5, 29.0], "elements": "Si Si O O Si O O Si O Si Si Si O O O O Si Si O O O O Si O O O O O Si O Si O O O O O Si O Si O Si O O O O O O O O O Si O Si Si Si Si O Si O O O O O Si Si O O O O O O Si O Hf O Hf O O O O O O O O O Hf O Hf Hf O O O O O O Hf Hf O Hf Hf O O O O O O Hf Hf O Hf Hf Hf O O Hf O Hf O O Hf O Hf O O Hf Hf O Hf O O O O O O Hf O O O O Hf O Hf O O Ca O Y O Ca O Ca Y O O O O O Y O Ca Y O", "tags": "011000010001101000101101010110100101011010111000000101110001111011010101222121111121211212211212111121122221112122212222222212112221112211221111111111111111111111", "positions_angstrom": [[4.136, 7.156, 6.334], [6.041, 7.695, 11.492], [5.538, 1.653, 13.172], [8.192, 3.64, 8.652], [0.783, 10.255, 5.986], [3.46, 0.611, 9.018], [5.888, 6.121, 8.553], [7.514, 5.161, 12.481], [10.328, 5.417, 7.931], [1.398, 2.364, 6.48], [1.23, 7.497, 5.905], [9.324, 7.34, 13.403], [7.335, 7.763, 10.551], [1.045, 3.868, 6.056], [2.65, 2.847, 10.054], [9.166, 0.664, 8.851], [3.33, 0.616, 7.411], [4.938, 7.411, 8.95], [6.766, 3.92, 13.163], [4.761, 0.127, 6.872], [4.299, 3.928, 14.011], [0.232, 7.114, 14.23], [5.347, 4.935, 7.531], [5.45, 3.809, 16.471], [4.253, 4.158, 8.44], [10.332, 0.477, 15.736], [7.31, 9.97, 7.087], [9.993, 2.818, 10.228], [8.874, 8.297, 10.631], [4.71, 5.647, 6.215], [8.405, 3.348, 10.234], [0.608, 2.029, 7.861], [0.932, 1.259, 5.351], [1.041, 0.814, 10.115], [3.703, 7.352, 7.893], [6.324, 6.303, 12.365], [5.804, 9.42, 7.155], [4.898, 3.516, 11.256], [1.882, 7.186, 13.838], [8.168, 1.87, 6.706], [10.425, 1.576, 9.242], [9.794, 10.191, 6.582], [8.806, 9.801, 11.124], [5.83, 8.842, 12.599], [3.213, 5.314, 10.633], [0.265, 6.257, 5.462], [1.03, 7.616, 7.535], [5.348, 8.243, 6.087], [2.071, 10.156, 7.004], [5.714, 8.797, 8.659], [7.937, 3.423, 7.079], [7.549, 2.208, 10.913], [8.584, 0.428, 7.329], [2.628, 1.211, 10.25], [3.846, 3.963, 10.063], [1.812, 5.817, 11.302], [6.418, 3.913, 6.902], [10.377, 4.962, 6.369], [2.784, 7.264, 5.477], [4.726, 7.492, 10.552], [9.62, 7.448, 11.841], [8.274, 4.74, 11.117], [1.054, 4.743, 12.192], [0.256, 6.779, 8.7], [9.663, 1.578, 14.723], [8.515, 5.877, 13.615], [2.973, 2.084, 6.781], [9.574, 7.785, 9.246], [0.846, 8.879, 5.135], [2.073, 4.405, 16.719], [8.918, 4.305, 6.124], [5.273, 3.234, 12.862], [3.59, 0.268, 23.801], [10.21, 7.266, 22.337], [6.076, 2.017, 22.037], [8.93, 5.38, 19.436], [6.074, 5.516, 22.045], [2.155, 7.207, 19.66], [2.224, 1.997, 18.008], [6.968, 8.613, 19.117], [4.656, 8.955, 18.051], [5.07, 1.917, 18.418], [0.825, 9.014, 22.045], [10.073, 5.1, 17.75], [0.823, 5.517, 22.051], [3.869, 4.935, 15.836], [7.654, 3.404, 19.171], [2.297, 2.017, 23.429], [6.034, 0.013, 18.688], [8.839, 3.765, 23.806], [8.8, 2.022, 21.842], [6.919, 0.361, 17.003], [9.566, 9.311, 17.91], [3.553, 2.023, 21.845], [10.068, 0.222, 20.198], [10.21, 3.766, 22.334], [3.398, 1.877, 19.665], [8.451, 8.489, 14.09], [0.968, 3.565, 18.305], [8.914, 1.969, 19.761], [6.075, 9.015, 22.042], [10.12, 3.106, 15.092], [10.072, 3.799, 20.162], [3.551, 9.014, 21.849], [3.588, 3.766, 23.804], [8.797, 5.515, 21.849], [2.296, 5.515, 23.434], [3.212, 8.905, 19.648], [4.487, 10.272, 15.381], [8.815, 9.088, 19.717], [2.296, 9.015, 23.433], [3.566, 8.788, 16.172], [8.839, 0.269, 23.796], [8.837, 7.266, 23.807], [7.545, 9.015, 23.43], [9.555, 7.197, 20.065], [10.213, 0.267, 22.329], [6.398, 3.765, 23.855], [3.548, 5.515, 21.847], [7.547, 2.017, 23.426], [3.588, 7.265, 23.802], [4.963, 0.267, 22.331], [6.4, 0.268, 23.855], [1.148, 3.765, 23.861], [3.352, 5.669, 19.818], [7.545, 5.515, 23.432], [7.054, 7.849, 16.511], [5.84, 3.886, 18.474], [1.15, 0.267, 23.855], [1.147, 7.268, 23.865], [6.397, 7.267, 23.858], [2.24, 0.152, 19.76], [4.669, 0.173, 20.235], [4.441, 5.532, 18.073], [4.959, 3.766, 22.33], [8.799, 9.012, 21.847], [7.078, 5.736, 18.679], [2.275, 3.886, 19.755], [0.825, 2.018, 22.042], [4.96, 7.264, 22.331], [2.204, 9.087, 17.532], [5.937, 7.252, 18.002], [7.582, 0.466, 19.813], [10.076, 2.099, 18.157], [5.872, 1.675, 15.544], [1.084, 6.394, 9.987], [7.876, 0.728, 12.402], [9.932, 1.394, 13.115], [4.097, 10.235, 13.146], [4.725, 7.254, 20.155], [0.989, 2.586, 12.12], [0.8, 0.222, 17.926], [4.555, 6.93, 15.921], [2.149, 7.119, 12.259], [8.051, 1.137, 14.715], [4.774, 3.845, 20.187], [2.571, 8.529, 14.389], [8.445, 9.665, 16.083], [2.309, 5.882, 14.691], [6.367, 7.459, 14.48], [0.315, 5.032, 15.503], [2.943, 0.934, 11.766]]}, "structure_after_r2SCAN": {"cell_angstrom": [10.5, 10.5, 29.0], "elements": "Si Si O O Si O O Si O Si Si Si O O O O Si Si O O O O Si O O O O O Si O Si O O O O O Si O Si O Si O O O O O O O O O Si O Si Si Si Si O Si O O O O O Si Si O O O O O O Si O Hf O Hf O O O O O O O O O Hf O Hf Hf O O O O O O Hf Hf O Hf Hf O O O O O O Hf Hf O Hf Hf Hf O O Hf O Hf O O Hf O Hf O O Hf Hf O Hf O O O O O O Hf O O O O Hf O Hf O O Ca O Y O Ca O Ca Y O O O O O Y O Ca Y O", "tags": "011000010001101000101101010110100101011010111000000101110001111011010101222121111121211212211212111121122221112122212222222212112221112211221111111111111111111111", "positions_angstrom": [[4.136, 7.156, 6.334], [6.046, 7.57, 11.458], [5.621, 1.486, 13.066], [8.192, 3.64, 8.652], [0.783, 10.255, 5.986], [3.46, 0.611, 9.018], [5.888, 6.121, 8.553], [7.499, 5.054, 12.425], [10.328, 5.417, 7.931], [1.398, 2.364, 6.48], [1.23, 7.497, 5.905], [9.405, 7.187, 13.277], [7.347, 7.564, 10.528], [1.045, 3.868, 6.056], [2.613, 2.824, 10.043], [9.166, 0.664, 8.851], [3.33, 0.616, 7.411], [4.938, 7.411, 8.95], [6.786, 3.785, 13.09], [4.761, 0.127, 6.872], [4.285, 3.735, 13.83], [0.29, 6.966, 14.148], [5.347, 4.935, 7.531], [5.651, 3.51, 16.209], [4.253, 4.158, 8.44], [10.58, 0.213, 15.498], [7.31, 9.97, 7.087], [10.037, 2.806, 10.215], [8.856, 8.178, 10.575], [4.71, 5.647, 6.215], [8.444, 3.301, 10.208], [0.608, 2.029, 7.861], [0.932, 1.259, 5.351], [1.047, 0.751, 10.092], [3.703, 7.352, 7.893], [6.278, 6.166, 12.328], [5.804, 9.42, 7.155], [4.944, 3.372, 11.15], [1.941, 7.111, 13.794], [8.168, 1.87, 6.706], [10.444, 1.548, 9.239], [9.794, 10.191, 6.582], [8.736, 9.682, 11.011], [5.884, 8.737, 12.543], [3.245, 5.237, 10.677], [0.265, 6.257, 5.462], [1.03, 7.616, 7.535], [5.348, 8.243, 6.087], [2.071, 10.156, 7.004], [5.714, 8.797, 8.659], [7.937, 3.423, 7.079], [7.605, 2.149, 10.885], [8.584, 0.428, 7.329], [2.614, 1.188, 10.249], [3.845, 3.903, 10.039], [1.837, 5.79, 11.278], [6.418, 3.913, 6.902], [10.377, 4.962, 6.369], [2.784, 7.264, 5.477], [4.709, 7.456, 10.543], [9.705, 7.344, 11.725], [8.284, 4.691, 11.071], [1.046, 4.767, 12.21], [0.256, 6.779, 8.7], [9.894, 1.326, 14.513], [8.533, 5.774, 13.515], [2.973, 2.084, 6.781], [9.543, 7.74, 9.177], [0.846, 8.879, 5.135], [2.287, 4.07, 16.475], [8.918, 4.305, 6.124], [5.322, 3.056, 12.741], [3.889, -0.134, 23.53], [10.509, 6.864, 22.067], [6.375, 1.614, 21.767], [9.182, 4.985, 19.201], [6.372, 5.114, 21.774], [2.425, 6.825, 19.464], [2.501, 1.625, 17.739], [7.238, 8.232, 18.908], [4.93, 8.6, 17.833], [5.349, 1.544, 18.126], [1.124, 8.612, 21.774], [10.314, 4.726, 17.521], [1.121, 5.115, 21.78], [4.058, 4.687, 15.655], [7.921, 3.011, 18.894], [2.596, 1.615, 23.159], [6.316, -0.377, 18.466], [9.137, 3.363, 23.535], [9.098, 1.62, 21.571], [7.16, -0.029, 16.77], [9.865, 8.919, 17.656], [3.851, 1.621, 21.575], [10.361, -0.166, 19.914], [10.508, 3.364, 22.064], [3.692, 1.517, 19.392], [8.548, 8.384, 13.892], [1.233, 3.18, 18.044], [9.182, 1.588, 19.495], [6.374, 8.613, 21.771], [10.469, 2.851, 14.772], [10.352, 3.402, 19.898], [3.849, 8.612, 21.578], [3.887, 3.364, 23.533], [9.095, 5.113, 21.578], [2.595, 5.113, 23.163], [3.476, 8.536, 19.413], [4.751, 9.926, 15.223], [9.098, 8.69, 19.452], [2.594, 8.612, 23.162], [3.783, 8.475, 16.008], [9.137, -0.133, 23.525], [9.136, 6.864, 23.537], [7.844, 8.612, 23.159], [9.83, 6.797, 19.798], [10.512, -0.136, 22.058], [6.696, 3.363, 23.584], [3.846, 5.113, 21.577], [7.846, 1.615, 23.155], [3.886, 6.863, 23.532], [5.262, -0.135, 22.06], [6.698, -0.134, 23.585], [1.446, 3.362, 23.591], [3.616, 5.292, 19.568], [7.844, 5.113, 23.162], [7.388, 7.477, 16.34], [6.111, 3.533, 18.198], [1.449, -0.135, 23.585], [1.446, 6.866, 23.594], [6.696, 6.864, 23.587], [2.531, -0.192, 19.536], [4.95, -0.194, 19.98], [4.683, 5.18, 17.815], [5.258, 3.364, 22.059], [9.098, 8.61, 21.576], [7.336, 5.345, 18.427], [2.552, 3.503, 19.488], [1.124, 1.616, 21.771], [5.258, 6.862, 22.061], [2.458, 8.693, 17.423], [6.211, 6.891, 17.776], [7.876, 0.072, 19.568], [10.336, 1.726, 17.888], [6.071, 1.359, 15.423], [1.134, 6.385, 9.957], [7.923, 0.613, 12.317], [10.06, 1.113, 12.901], [4.118, 10.097, 13.042], [5.008, 6.857, 19.889], [1.031, 2.585, 12.173], [1.068, -0.144, 17.738], [4.797, 6.68, 15.74], [2.223, 7.085, 12.22], [8.265, 1.004, 14.61], [5.062, 3.454, 19.91], [2.595, 8.474, 14.336], [8.74, 9.399, 15.878], [2.446, 5.851, 14.677], [6.504, 7.39, 14.359], [0.507, 4.81, 15.331], [2.957, 0.923, 11.763]]}, "run_times": ["melt and quench of 2 cells with the learned potential PET-MAD, 64 runs (162 atoms): 2,284 to 5,014 s each on 4 vCPUs (AMD EPYC, Intel Xeon).", "r²SCAN relaxation, 128 runs (162 atoms): 101 to 951 s each on 16 vCPUs (AMD EPYC, Intel Xeon).", "HSE06 single point, 4 runs (162 atoms): 421 to 576 s each on 16 vCPUs (AMD EPYC)."]}